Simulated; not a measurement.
{"formula": "Nb2RhS6", "space_group": "C2/m", "property": "relaxed structure and formation energy", "method": {"name": "r²SCAN+rVV10", "program": "dft", "known_error": "On layered crystals in our tests, it missed measured formation enthalpies by 0.08 eV per atom and volumes by 1.9% on average. Its competing phases and elements may have used any of our builds. Put on one zero, their energies agreed within 0.13 meV per atom in nine of ten, but about one magnetic run in fifty ended in another state."}, "notes": ["A learned potential took the relaxation's first steps, and DFT finished it. No distortion of lower symmetry was looked for, except any that an order of spins or orbitals brings, so the crystal may be unstable against one.", "The hull is built from a list of measured and predicted phases of these elements, in the same method. Most of those were relaxed by a learned potential and then loosely by DFT, which in a few left the potential's cell as it was.", "In our tests the cohesive energies of 22 transition metals missed by 0.4 eV per atom on average, and a compound carries its elements' errors in proportion.", "The states at the Fermi level are averaged over about 0.1 eV.", "A label such as S1 counts that element's sites, in the structure's order.", "The formation energy is relative to fcc Rh, bcc Nb and orthorhombic S₈.", "Our list of phases has no other structure of this formula, so none was compared."], "structure": {"cell": {"a": 12.012, "b": 3.215, "c": 9.984, "beta": 116.4}, "sites": [["Rh", "2a", 0, 0, 0], ["Nb", "4i", 0.3168, 0, 0.7091], ["S", "4i", 0.0092, 0, 0.2364], ["S", "4i", 0.2148, 0, 0.1233], ["S", "4i", 0.3399, 0, 0.4605]], "relaxed_in": "r²SCAN+rVV10", "before_relaxation": {"source": "a calculated one from the Alexandria database", "space_group": "C2/m", "cell": {"a": 13.208, "b": 3.229, "c": 10.466, "beta": 120.37}, "sites": [["Rh", "2a", 0, 0, 0], ["Nb", "4i", 0.32, 0, 0.7086], ["S", "4i", 0.0166, 0, 0.2326], ["S", "4i", 0.205, 0, 0.1288], ["S", "4i", 0.3317, 0, 0.4653]]}}, "values": {"formation_energy_eV_per_atom": -0.962, "energy_above_hull_meV_per_atom": 57, "cohesive_energy_eV_per_atom": 5.16, "band_gap_eV": 0.0, "states_at_fermi_level_per_eV_per_atom": 0.22, "unenhanced_sommerfeld_coefficient_mJ_per_K2_per_mol_of_atoms": 0.51, "density_g_per_cm3": 4.63, "volume_Å3_per_atom": 19.19, "magnetic_order": "none", "dimensions_of_bonding": 2, "is_polar": false, "nearest_neighbours_Å": {"Rh–S": 2.31, "Nb–S": 2.47}, "neighbours": {"Rh": "4 S at 2.31 Å and 4 Nb at 3.19 Å [RhS₄ square, angles 85 to 95°]", "Nb": "7 S at 2.47 to 2.62 Å and 2 Rh at 3.19 Å", "S1": "1 Rh at 2.31 Å and 2 Nb at 2.50 Å", "S2": "1 Rh at 2.31 Å and 2 Nb at 2.47 Å", "S3": "3 Nb (2 at 2.48 and 1 at 2.62 Å)"}, "shortest_distances_of_other_pairs_Å": {"Rh–Rh": 3.21, "Nb–Nb": 3.21}, "lowest_mixture_of_other_formulas": [{"formula": "RhNb4S8", "space_group": "P6_3/mmc", "share_of_atoms": 0.578, "formation_energy_eV_per_atom": -1.242, "structure_is_by_analogy": true}, {"formula": "Rh3S8", "space_group": "P2_1/c", "share_of_atoms": 0.244, "formation_energy_eV_per_atom": -0.525, "structure_is_by_analogy": true}, {"formula": "NbS3", "space_group": "P2_1/m", "share_of_atoms": 0.178, "formation_energy_eV_per_atom": -0.973, "structure_is_from": "the Materials Project"}], "energy_above_that_mixture_meV_per_atom": 57}, "notes_on_the_results": {"notes": ["Through its 4 S, Rh shares edges with 4 Nb. Through its 7 S, Nb shares faces with 2 Nb, and edges with 2 Rh and 2 Nb.", "The strongest bonds, judged by their lengths, form layers, and the shortest contact between those is S–S at 3.35 Å.", "No lower state came from starting with parallel or opposed spins."]}, "run_times": {"relaxation_and_ground_state": ["The learned potential PET-MAD, first guess at the structure, which DFT may not use (9 atoms): 10 s on 4 vCPUs (AMD EPYC).", "r²SCAN+rVV10 single point, 3 runs (9 atoms): from 10 s (240 k-points, light settings) to 13 s (54 k-points, spin-polarised) on 4 vCPUs (AMD EPYC), summing to 34 s.", "r²SCAN+rVV10 single point, 8 runs (light settings): from 5 s (9 atoms, 288 k-points) to 18 s (18 atoms, 120 k-points, spin-polarised) on 16 vCPUs (AMD EPYC), summing to 78 s.", "r²SCAN+rVV10 relaxation, 2 runs (9 atoms): 11 s (525 k-points, 4 steps) and 13 s (225 k-points, 8 steps) on 16 vCPUs (AMD EPYC).", "r²SCAN+rVV10 single point with band energies (9 atoms, 288 k-points, bands at 346 k-points): 11 s on 16 vCPUs (AMD EPYC).", "Together these used 33 vCPU-minutes."]}}